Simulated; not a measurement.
{"fragment": "SiBr3I", "formula": "SiBr3I", "face": "Mo₃Si(110)", "about": "Part of a network of reactions for the thermal atomic layer deposition of Mo3Si on itself. The slab was cut from the crystal at rev-vdW-DF2's lattice (a = 4.891 Å), and is 6.7 Å thick, with its lowest 44% of atoms held and Si outermost. In rev-vdW-DF2 it had the lowest surface energy of 15 endings of 5 low-index faces that aren't polar, each in its smallest cell, at chemical potentials midway between those of the film's equilibria with its two neighbouring solids. In rev-vdW-DF2's tests of this slab with Cl, CO and an adatom, a finer k-mesh than the energies' moved an energy of adsorption by up to 0.008 eV (0.5%), a wider cell (where the site was the same) by 0.005 eV (0.3%), and more held layers by 0.05 eV (3.1%), where the percentages are of those energies' mean size.", "method": "Plane-wave PAW DFT. rev-vdW-DF2 made the structures and vibrations, from starts that learned potentials proposed, and r²SCAN+rVV10, optB88-vdW and RPBE are single points on those structures. optB88-vdW is close kin to rev-vdW-DF2, so their agreement shows little, and RPBE has no dispersion, so it binds large fragments too weakly. A star marks what is adsorbed. Each fragment is alone in its cell on a clean face, where a film that grows is crowded and rough. Energies are electronic, with no zero-point energy unless they say so. The slab is Mo48Si24, with its lowest 32 atoms held, in a cell of 1.35 nm² by 25 Å, with a dipole correction. Its k-mesh is 2×2 shifted for structures and 3×3 shifted for energies, which are extrapolated from a Gaussian smearing of 0.2 eV. Each energy had a search for lower electronic states. rev-vdW-DF2's also tested for a magnet, and the other methods have spin only where it found one. Free molecules and solids were relaxed in rev-vdW-DF2 too, in cells and meshes of their own, and each method has one cutoff for them and the slab. Atoms count as bonded within 1.22 times the sum of their covalent radii plus 0.1 Å, and hollows of different stacking aren't told apart. Wavenumbers are with the slab held still, so by the reduced mass the stretch of a bond to one of its atoms is too low, by up to about half where that atom is much the lighter.", "search": "The learned potential PET-MAD relaxed 112 starts, which were made by bringing the free molecule down onto the face, so a form that lies behind a barrier isn't among them. It then tried 96 changes to the lowest. Another learned potential relaxed 144 more starts. DFT relaxed 5 of the proposed structures.", "known_errors": ["Against 9 binding energies of H, O and small molecules on Ru, Rh and Ir, derived from measurements, the mean absolute error was 0.33 eV (29% of the mean size) in rev-vdW-DF2, 0.49 (43%) in r²SCAN+rVV10, 0.33 (29%) in optB88-vdW and 0.29 (25%) in RPBE. In rev-vdW-DF2, all of them were too strong. RPBE's error is mostly that of NH₃ and two alkanes, which it binds too weakly or not at all. In rev-vdW-DF2, 7 differences between them of over 0.2 eV (0.61 on average) were 25% off, and 100% had the right sign. So rev-vdW-DF2 missed our pass mark (0.2 eV and 25%, with differences under 50% off and 85% right in sign). Trends between faces are barely tested. No measured case had a halogen, a precursor or a large ligand, or was on Mo or a compound.", "A random 75 early fragments were searched again, about three times as hard and from another seed. In rev-vdW-DF2 that found a state over 0.1 eV lower (3% of a mean formation energy) in 6 of them, by at most 0.8 eV. The larger ones among them had had about 50 to 65 starts on PET-MAD, where later ones have 112."], "adsorption_energy_eV": {"reaction": "SiBr3I(g) → SiBr3I*", "rev-vdW-DF2": -0.9, "r²SCAN+rVV10": -0.87, "optB88-vdW": -0.96, "RPBE": 0.27, "range": "1.23 eV, 164% of their mean size (0.09 eV without RPBE)", "signs": "differ, but only by RPBE's"}, "formation_energy_eV": {"reaction": "3 HBr(g) + SiH4(g) + HI(g) → SiBr3I* + 4 H2(g)", "rev-vdW-DF2": -3.8, "r²SCAN+rVV10": -3.9, "optB88-vdW": -3.95, "RPBE": -2.28, "range": "1.67 eV, 48% of their mean size (0.15 eV without RPBE)", "signs": "agree"}, "desorption": {"about": "Whole, by detailed balance with an ideal gas, assuming that every collision sticks with no barrier, on 15 sites a nm². It may react sooner. The adsorbate's atoms vibrate harmonically on a rigid slab, with imaginary modes and those under 50 cm⁻¹ raised to that, which understates the entropy of what is loosely bound.", "°C": [200, 300, 400], "rev-vdW-DF2_zero_point_change_on_adsorbing_eV": 0.01, "free_energy_of_adsorption_at_10_Pa_eV": {"rev-vdW-DF2": [0.42, 0.68, 0.94], "r²SCAN+rVV10": [0.45, 0.71, 0.97], "optB88-vdW": [0.37, 0.63, 0.89]}, "log10_rate_constant_per_s": {"rev-vdW-DF2": [8.1, 9.6, 10.6], "r²SCAN+rVV10": [8.4, 9.8, 10.8], "optB88-vdW": [7.5, 9.1, 10.2], "range": [0.9, 0.7, 0.6]}, "unbound_at_this_structure_or_too_weakly_bound_for_a_rate_in": ["RPBE"]}, "in_rev-vdW-DF2": {"bonded": "Br to 1 Mo; I to 1 Mo", "bonds_to_the_slab_Å": {"Br4–Mo(s)": [2.98], "I5–Mo(s)": [2.89]}, "own_bonds_Å": {"Br1–Si2": 2.23, "Si2–Br3": 2.23, "Si2–Br4": 2.28, "Si2–I5": 2.55}, "bader_charge_e": -0.08, "bader_charges_e": {"Br1": -0.61, "Si2": 1.97, "Br3": -0.61, "Br4": -0.59, "I5": -0.24}, "work_function_eV": {"clean": 4.7, "with_it": 4.37}, "d_band_centre_of_the_bonded_atoms_when_clean_eV": -0.28, "largest_move_of_a_slab_atom_Å": 0.11, "wavenumbers_cm-1": "18 22 30 40 44 54 71 88 92 105 110 159 364 415 443", "poses_and_their_eV_above_it_on_the_structures_mesh": [["Br to 1 Mo; I to 1 Mo", 0.0], ["Br to 1 Mo; I to 1 Mo", 0.05], ["Br to 1 Mo (×2)", 0.16]], "structure_Å": "Br1 0.00 0.00 3.35; Si2 -2.22 -0.16 3.45; Br3 -2.85 -0.31 5.58; Br4 -2.87 -2.09 2.43; I5 -3.44 1.80 2.37; Mo(s) -2.60 -1.70 -0.51; Mo(s) -3.46 1.32 -0.49"}, "run_times": ["a search for a fragment's poses with the learned potential PET-MAD (77 atoms): 533 s on 16 vCPUs (AMD EPYC).", "relaxations with a learned potential, and not DFT (77 atoms): 22 s on one shared H100.", "rev-vdW-DF2 relaxation of a slab, 6 runs (72 to 77 atoms): 31 to 346 s each on 16 vCPUs (AMD EPYC, Intel Xeon).", "rev-vdW-DF2 single point on a slab, with a search for lower electronic states, 3 runs (72 to 77 atoms): 15 to 273 s each on 16 vCPUs (AMD EPYC).", "r²SCAN+rVV10 single point on a slab, with a search for lower electronic states, 2 runs (72 to 77 atoms): 108 to 265 s each on 16 vCPUs (AMD EPYC, Intel Xeon).", "optB88-vdW single point on a slab, with a search for lower electronic states, 2 runs (72 to 77 atoms): 43 to 54 s each on 16 vCPUs (AMD EPYC).", "RPBE single point on a slab, with a search for lower electronic states, 2 runs (72 to 77 atoms): 35 to 60 s each on 16 vCPUs (AMD EPYC, Intel Xeon).", "rev-vdW-DF2 force constants of an adsorbate by finite differences in the DFT code (77 atoms): 912 s on 16 vCPUs (Intel Xeon)."]}